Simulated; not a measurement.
{"material": "amorphous C₈₅Si₁₅ at 2.106 g/cm³", "family": "covalent amorphous films", "design": {"base": "C", "second": "Si", "second_percent": 15, "third": null, "third_percent": 0, "fourth": null, "fourth_percent": 0, "packing": 69}, "nominal_atomic_percent": {"C": 85.0, "Si": 15.0}, "method": "One cell of this glass, which learned potentials quenched from the melt and DFT then relaxed. One cell's values scatter about the glass's. Springs hindered gas molecules from forming while it was hot, and where there is Si they also hinder any O from bonding to C or H. The density is an input. So fast a quench leaves far more dangling bonds than a real film has, and the composition may really crystallise or unmix. VASP then calculated the cells in r²SCAN+rVV10 at one k-point, without spin. A cell counts as relaxed if no force is over 0.15 eV/Å. A learned potential proposes how the ions follow a strain or a field, and directions in which it slides are pinned. That can leave one cell's modulus a fifth too high. The moduli are Voigt's averages, an upper bound. Neighbours are counted within 0.4 Å of the sum of their covalent radii but not across four-membered rings, and their means are over the atoms other than hydrogen. The mean bond length averages each kind of bond's median, and leaves out bonds to hydrogen. The formation energy is from the elements' crystals and molecules, whose runs had their own cutoff and k-meshes, with no correction. The electrons' responses are plain r²SCAN's. The spectrum is of independent electrons on a finer mesh, with the empty bands raised by HSE06's shift. The index is at 633 nm, from ε∞ in a finite field, with that spectrum's dispersion. A defect's absorption can pull a cell's index below √ε∞.", "check_against_measurements": {"summary": "Against measurements on deposited films, at their measured densities, this method's mean error, and its root-mean-square error in a change, were: Young's modulus 15% high and 31% (9 cases, and 4 with no value); index 31% high and 76% (10 cases, and 7 with no value); dielectric constant κ 4% low and 23% (13 cases, and 1 with no value). Over amorphous materials of all sorts, they were 1% high and 2% for 50 bond lengths, and 1% high and 13% for 53 coordination numbers. The index did no better than predicting no change. No formation energy or thermal conductivity was compared.", "properties": {"Young's modulus": {"bar": "missed, with an error in a change of 31%, against a bar of 22% and 143% for predicting no change", "least_change_taken_as_resolved": "37%"}, "dielectric constant κ": {"bar": "missed, with an error in a change of 23%, against a bar of 15% and 40% for predicting no change", "least_change_taken_as_resolved": "27%"}, "mean bond length": {"bar": "missed, with an error in a change of 2.7% among films, against a bar of 2% and 22% for predicting no change", "least_change_taken_as_resolved": "4%"}, "mean coordination number": {"bar": "missed, with an error in a change of 13% (15% among films), against a bar of 10% and 69% for predicting no change", "least_change_taken_as_resolved": "17%"}}, "failed": {"refractive index": "an error in a change of 76%, against a bar of 3.5% and 18% for predicting no change"}}, "atoms_in_the_cell": {"C": 85, "Si": 15}, "density_g_per_cm3": 2.106, "youngs_modulus_gpa": 187.854, "mean_coordination": 3.24, "mean_bond_length_angstrom": 1.614, "formation_energy_ev_per_atom": 0.553, "pressure_gpa": -2.97, "bulk_modulus_gpa": 123.724, "shear_modulus_gpa": 75.326, "hse06_gap_between_levels_at_gamma_ev": 0.192, "failures": ["It gave no response to a field. Its gap in r²SCAN is under 0.25 eV, which is too narrow for a finite field."], "structure_from_the_learned_potential": {"cubic_cell_side_angstrom": 10.438, "positions_angstrom": {"C": [[0.313, 4.197, 4.953], [0.932, 5.22, 0.036], [8.679, 3.031, 1.258], [7.302, 3.891, 4.674], [2.623, 4.615, 4.047], [9.592, 9.389, 0.953], [6.237, 3.665, 5.664], [2.194, 1.02, 10.215], [4.782, 4.736, 1.841], [5.07, 6.958, 2.637], [10.016, 4.917, 0.464], [5.516, 9.348, 7.565], [5.619, 9.464, 8.967], [7.342, 8.548, 1.535], [5.092, 5.451, 0.554], [5.96, 8.251, 5.51], [8.869, 1.598, 1.332], [6.32, 6.722, 3.457], [4.573, 5.601, 2.908], [8.036, 7.398, 2.034], [10.188, 6.366, 5.49], [0.656, 3.014, 5.55], [4.039, 7.827, 3.29], [3.683, 5.327, 10.432], [7.43, 6.217, 5.631], [3.184, 7.079, 4.065], [0.052, 10.416, 0.609], [9.44, 3.646, 0.123], [6.306, 8.406, 9.656], [1.572, 6.517, 0.19], [9.568, 5.099, 5.185], [10.043, 1.274, 0.663], [2.991, 6.498, 0.124], [6.012, 2.096, 9.346], [1.095, 6.387, 4.956], [5.227, 0.861, 3.713], [4.845, 9.971, 3.985], [6.892, 1.618, 6.415], [5.474, 3.247, 9.998], [10.097, 10.424, 5.528], [9.311, 5.682, 1.386], [8.02, 0.603, 1.965], [1.914, 8.95, 0.44], [2.029, 7.424, 4.885], [7.475, 6.268, 2.654], [8.265, 9.72, 1.455], [3.965, 0.709, 1.589], [10.086, 8.057, 0.845], [9.112, 0.901, 6.042], [3.085, 4.067, 10.299], [1.769, 8.714, 5.607], [7.29, 7.68, 7.546], [1.009, 7.814, 0.461], [6.515, 7.111, 4.778], [3.847, 2.777, 2.859], [9.524, 7.308, 6.299], [3.307, 8.781, 0.776], [5.22, 7.081, 1.07], [3.015, 3.221, 3.859], [8.193, 7.027, 6.604], [1.683, 4.011, 10.229], [1.427, 10.247, 0.282], [8.112, 3.745, 2.34], [5.71, 2.394, 6.067], [6.268, 8.152, 0.704], [5.148, 9.368, 5.26], [3.616, 1.395, 0.302], [4.166, 9.239, 3.017], [7.084, 7.421, 8.928], [9.273, 7.085, 1.418], [8.178, 5.05, 5.069], [4.367, 1.432, 2.715], [4.287, 3.488, 1.724], [1.383, 5.043, 4.518], [5.939, 4.576, 10.088], [3.834, 7.546, 0.6], [7.774, 1.102, 5.498], [3.893, 9.748, 1.732], [7.483, 3.133, 3.497], [0.423, 1.569, 8.268], [4.08, 2.955, 0.306], [3.493, 5.667, 3.772], [6.288, 8.384, 6.906], [4.675, 10.018, 6.516], [8.225, 5.164, 2.204]], "Si": [[7.103, 1.3, 3.631], [0.662, 2.386, 10.063], [7.059, 5.456, 8.92], [4.932, 0.711, 9.508], [1.251, 10.378, 4.72], [2.153, 0.849, 8.311], [0.004, 8.904, 6.471], [9.41, 0.266, 7.937], [10.016, 2.489, 6.917], [4.124, 1.482, 6.639], [8.752, 3.751, 8.661], [2.856, 9.382, 7.01], [6.141, 5.195, 6.682], [7.461, 1.809, 8.262], [2.254, 2.089, 5.117]]}}, "structure_relaxed_by_dft": {"cubic_cell_side_angstrom": 10.438, "positions_angstrom": {"C": [[0.287, 4.193, 4.916], [0.937, 5.21, 0.098], [8.658, 3.022, 1.263], [7.275, 3.885, 4.682], [2.585, 4.623, 3.981], [9.608, 9.389, 0.951], [6.243, 3.653, 5.676], [2.221, 1.007, 10.213], [4.829, 4.726, 1.831], [5.061, 6.952, 2.616], [10.013, 4.915, 0.51], [5.534, 9.389, 7.582], [5.627, 9.471, 8.987], [7.359, 8.531, 1.52], [5.117, 5.444, 0.545], [5.954, 8.29, 5.528], [8.882, 1.598, 1.35], [6.298, 6.722, 3.476], [4.567, 5.598, 2.891], [8.049, 7.412, 2.132], [10.15, 6.366, 5.421], [0.719, 3.064, 5.592], [4.039, 7.825, 3.276], [3.701, 5.312, 10.423], [7.392, 6.216, 5.636], [3.16, 7.085, 4.039], [0.082, 10.418, 0.642], [9.422, 3.647, 0.135], [6.31, 8.409, 9.657], [1.583, 6.5, 0.238], [9.531, 5.079, 5.153], [10.069, 1.279, 0.71], [3.003, 6.485, 0.117], [6.04, 2.071, 9.377], [1.04, 6.397, 4.865], [5.209, 0.863, 3.737], [4.813, 9.971, 4.006], [6.896, 1.563, 6.441], [5.492, 3.238, 9.998], [10.14, 0.021, 5.573], [9.286, 5.671, 1.426], [8.033, 0.584, 1.989], [1.931, 8.937, 0.47], [1.99, 7.435, 4.838], [7.462, 6.271, 2.691], [8.282, 9.715, 1.456], [3.97, 0.7, 1.61], [10.092, 8.054, 0.883], [9.163, 0.985, 6.02], [3.099, 4.051, 10.294], [1.746, 8.668, 5.627], [7.285, 7.689, 7.549], [1.02, 7.806, 0.512], [6.479, 7.127, 4.794], [3.878, 2.784, 2.851], [9.502, 7.282, 6.288], [3.336, 8.77, 0.764], [5.238, 7.059, 1.05], [3.043, 3.232, 3.845], [8.176, 7.013, 6.6], [1.692, 4.001, 10.267], [1.455, 10.241, 0.325], [8.081, 3.739, 2.336], [5.76, 2.409, 6.173], [6.296, 8.147, 0.692], [5.142, 9.404, 5.282], [3.64, 1.387, 0.316], [4.158, 9.23, 3.021], [7.076, 7.407, 8.919], [9.274, 7.088, 1.493], [8.137, 5.057, 5.053], [4.372, 1.428, 2.73], [4.319, 3.49, 1.709], [1.337, 5.049, 4.429], [5.953, 4.566, 10.06], [3.863, 7.54, 0.567], [7.807, 1.11, 5.515], [3.933, 9.735, 1.727], [7.467, 3.131, 3.502], [0.461, 1.594, 8.285], [4.099, 2.942, 0.307], [3.457, 5.679, 3.719], [6.307, 8.435, 6.909], [4.666, 10.054, 6.557], [8.183, 5.157, 2.198]], "Si": [[7.098, 1.293, 3.648], [0.717, 2.354, 10.082], [7.068, 5.405, 8.847], [4.975, 0.689, 9.576], [1.367, 0.005, 4.878], [2.165, 0.826, 8.289], [10.427, 8.877, 6.48], [9.526, 0.293, 7.91], [10.075, 2.564, 6.948], [4.131, 1.517, 6.772], [8.809, 3.743, 8.683], [2.848, 9.323, 7.055], [5.954, 5.242, 6.659], [7.468, 1.816, 8.274], [2.353, 2.173, 5.219]]}}, "run_times": ["melt and quenches on learned NEPs in LAMMPS, and an anneal on PET-MAD-S 1.6, 6 runs (100 atoms): 2,613 to 5,685 s each on 4 vCPUs (AMD EPYC, Intel Xeon).", "r²SCAN+rVV10 relaxation in VASP, 5 runs (100 atoms): 238 to 794 s each on 16 vCPUs (AMD EPYC, Intel Xeon).", "a step, with no result, 3 runs: 70 to 4,173 s each on 16 vCPUs (AMD EPYC, Intel Xeon).", "r²SCAN+rVV10 elastic constants in VASP, 5 runs (100 atoms): 501 to 1,278 s each on 16 vCPUs (AMD EPYC, Intel Xeon).", "HSE06 levels in VASP, 3 runs (100 atoms): 64 to 134 s each on 16 vCPUs (AMD EPYC).", "r²SCAN optical spectrum in VASP, 3 runs (100 atoms): 288 to 482 s each on 16 vCPUs (AMD EPYC, Intel Xeon)."]}